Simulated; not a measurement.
{"property": "XPS core-level shifts at a defect", "host": "monoclinic HfO₂", "formula": "HfO2", "space_group": "P2_1/c", "defect": "Re on a site of Hf", "symbol": "Re_Hf(+3)", "charge": 3, "series": ["Core-level shifts of the host's atoms around a guest on a site of Hf in monoclinic HfO₂"], "method": "Every value is calculated by DFT, and not measured, in the plane-wave PAW program VASP 6.6.1. The cell has 144 sites, on a lattice from r²SCAN in our DFT code, with one mean-value k-point, a cutoff of 410 eV and the PAW files Hf_sv_GW, O and Re_pv. The start is the lowest state of this charge in an earlier search of many sites, shapes and spins, in r²SCAN and HSE06. Its relaxation is in the meta-GGA r²SCAN, as a closed shell. That state's bonds, charges and core levels are used to choose at most three atoms, within 5.5 Å of the defect. On that structure, r²SCAN, the screened hybrid HSE06 and the GGA PBEsol give each one's binding energy as the difference of two total energies (ΔSCF), without and with a whole core hole. Its electron leaves the cell, the valence electrons relax, and the atoms and the other core electrons are held. The hole has no spin, and there is no spin–orbit coupling. Such an energy holds a constant of the PAW file, so only its shift is given, from a reference in the same supercell. Our own code aligns each cell with the perfect one by its far atoms' core levels, and takes out the potential of a charged defect's images, as Kumagai and Oba's point charges (Phys. Rev. B 89, 195205) in the crystal's calculated static permittivity. Bader charges are from critic2, with the smooth valence density summed in the whole density's basins, so they can differ from all-electron ones. The warm-ups start from neutral atoms' density, which in a charged cell draws a harmless warning from VASP's mixer (BRMIX).", "definitions": "A positive shift is to a higher binding energy. It's that between two peaks of one sample, with one Fermi level, in the limit of few defects. A defect that moves the Fermi level also moves all the peaks together, which isn't counted. A charged defect's own potential is counted, with no screening by free carriers or by a nearby defect of the other sign. The initial-state part is from the Kohn–Sham core level in the ground state, and the screening part is the rest, which is negative where the electrons screen the hole better than at the reference. The final state is the one that an SCF with a closed shell reached, and there are no satellites, widths or intensities. Few atoms lie beside a dilute defect, so a shift doesn't show that its peak could be seen. A small v is a vacancy.", "lab_check": "This method missed its lab check, whose mark was a mean miss of 25%. On 36 shifts of a host's atom with one or two known bonds changed, r²SCAN's mean miss was 0.63 eV, or 56% of the measured shifts' mean size (59% in HSE06 and 52% in PBEsol). Of the 34 that were measured at 0.3 eV or more, it gave 33 the right sign and 1 almost no shift, but it gave the smaller shift of Si–H in silicon the wrong sign. All are lines of O, C, Si, Ge or As, so no metal's line was checked, and none was measured at a lone defect in a bulk crystal. They are of the same bond at a surface, at an interface or in a film, where its strain, screening and charge differ. Our shift was too large in 13 of the 14 where our defect was charged (mostly O–H), and too small in 15 of the 22 where it was neutral. On 6 shifts between two forms of a guest, mostly in heavily doped or implanted samples, r²SCAN's mean miss was 2.55 eV (89%), with every sign right. Most of that miss is from two shifts in SiO₂ between forms of opposite charge, which it made about 2.5 times too large.", "known_error": "In our tests in r²SCAN, a cell about twice as large moved 35 shifts at 16 charged defects by a mean 0.02 eV (1.5% of their mean size) and at most 0.08, and 12 shifts at 6 neutral ones by a mean 0.04 eV (6%) and at most 0.15, at a deep defect in silicon. A cutoff of 600 eV with harder PAW files for the light elements moved 20 shifts by a mean 0.01 eV (0.7%). Like atoms' core levels in the perfect cells differ by up to 0.04 eV, and mostly by under 0.01, so a shift of under 0.1 eV means little. Searching 47 defects again, with three times the random moves, found a state that was over 0.1 eV lower at 5 of their 154 stable charges (3%), all in oxides.", "notes": ["Re's own line isn't given, as this defect is the reference for Re's other forms in this crystal.", "In our tests on a few gas molecules, this PAW file for Hf, with its frozen core, made Hf 4f shifts from the HfO₂ molecule's line about 0.3 eV (19%) larger than all-electron ΔSCF's in PySCF."], "lines": [{"line": "O 1s", "atom": "O2", "which": "the O whose bonds the defect changes most, or one of several such, which is on or near a site of its own, 1.8 Å from the nearest part of the defect", "neighbours_in_r²SCAN": "1 Re at 1.84 Å and 2 Hf at 2.26 to 2.31 Å", "Bader_charge_in_r²SCAN_e": -1.03, "against": "the line of O on the same kind of site in the perfect crystal", "shift_eV": {"r²SCAN": 1.92, "PBEsol": 1.79}, "shift_from_the_mean_line_of_all_its_sites_eV": {"r²SCAN": 1.67, "PBEsol": 1.56}, "no_value": {"HSE06": "A run crashed, or passed its limit of time or memory."}, "agreement_between_methods": "The two methods agree on the sign. They span 0.13 eV, or 7% of their mean size.", "parts_in_r²SCAN_eV": {"initial_state": 2.74, "screening": -0.82}, "alignment_and_images_included_in_r²SCAN_eV": 0.49, "reference_sites_in_r²SCAN": [{"share": 0.5, "neighbours": "4 Hf at 2.14 to 2.25 Å", "Bader_charge_e": -1.35, "shift_from_the_mean_eV": 0.24}, {"is_this_atom's": true, "share": 0.5, "neighbours": "3 Hf at 2.04 to 2.14 Å", "Bader_charge_e": -1.29, "shift_from_the_mean_eV": -0.24}]}, {"line": "Hf 4f", "atom": "Hf17", "which": "of the Hf at and around the defect, the one with the largest initial-state shift, which is on or near a site of its own, 4.0 Å from the nearest part of the defect", "neighbours_in_r²SCAN": "7 O at 2.03 to 2.29 Å", "Bader_charge_in_r²SCAN_e": 2.67, "against": "the line of Hf in the perfect crystal", "shift_eV": {"r²SCAN": 0.76, "PBEsol": 0.74}, "no_value": {"HSE06": "A run crashed, or passed its limit of time or memory."}, "agreement_between_methods": "The two methods agree on the sign. They span 0.02 eV, or 3% of their mean size.", "parts_in_r²SCAN_eV": {"initial_state": 0.77, "screening": -0.01}, "alignment_and_images_included_in_r²SCAN_eV": 0.46, "reference_sites_in_r²SCAN": [{"neighbours": "7 O at 2.04 to 2.25 Å", "Bader_charge_e": 2.65}]}], "structure_in_r²SCAN": {"shape": "One Re lies on a 7-fold site of Hf, with 7 O at 1.84 to 2.17 Å.", "largest_force_eV_per_Å": 0.03, "triplet_above_the_closed_shell_at_this_structure_and_k_point_eV": 1.58, "nearest_and_most_shifted_atoms": {"columns": "atom, x, y and z (Å from the defect's middle), Bader charge (e), and initial-state shift (eV; Hf 4f and O 1s) from its own site in the perfect crystal, or for one of the defect's own atoms from its reference", "rows": ["Re1 0.000 0.000 0.000 +2.93 –", "O2 -1.091 1.344 0.619 -1.03 +2.74", "O3 -1.514 -1.039 -0.247 -1.03 +2.37", "O4 0.578 -1.337 1.235 -1.12 +2.09", "O5 1.457 0.992 -0.844 -1.15 +1.89", "O6 -0.661 0.562 -1.815 -1.15 +1.64", "O7 1.069 0.982 1.589 -1.23 +1.31", "O8 1.019 -1.501 -1.198 -1.27 +0.95", "Hf9 -2.482 -0.454 -2.233 +2.66 +0.75", "Hf10 -0.409 2.168 2.666 +2.65 +0.67", "Hf11 0.435 2.178 -2.660 +2.67 +0.68", "Hf12 2.261 2.601 0.462 +2.65 +0.54", "Hf13 2.249 -2.635 0.389 +2.66 +0.58", "Hf14 2.686 -0.493 -2.217 +2.65 +0.50", "O15 3.398 -1.137 -0.333 -1.28 +0.54", "Hf16 1.822 -0.443 3.079 +2.66 +0.58", "Hf17 -2.932 -2.680 0.478 +2.67 +0.77", "O18 -3.891 -1.585 -1.168 -1.34 +0.78"]}, "primitive_cell_Å": ["5.1136 0.0000 -0.0068", "0.0000 5.1816 0.0000", "-0.8647 0.0000 5.2237"], "supercell_matrix": [[-1, 2, -1], [1, 2, 1], [2, -1, -1]], "nearest_image_Å": 12.4}, "run_times": ["r²SCAN relaxation in VASP, with core levels and a triplet's single point (144 atoms): 3,178 s on 16 vCPUs (AMD EPYC).", "r²SCAN relaxation of the perfect cell in VASP, with core levels and Bader charges (144 atoms): 341 s on 16 vCPUs (AMD EPYC).", "r²SCAN single point in VASP, and its Bader charges in critic2, 2 runs (144 atoms): 274 to 907 s each on 16 vCPUs (AMD EPYC).", "r²SCAN single points without a core hole and with each, in VASP, from a semilocal warm-up, 3 runs (144 atoms): 580 to 5,011 s each on 16 vCPUs (AMD EPYC).", "HSE06 single point in VASP, with no result as it passed its time limit: 25,204 s on 16 vCPUs (AMD EPYC).", "HSE06 single point with a core hole, in VASP, from a semilocal warm-up, 5 runs (144 atoms): 1,254 to 20,680 s each on 16 vCPUs (AMD EPYC, Intel Xeon).", "HSE06 single point without a core hole, in VASP, from a semilocal warm-up (144 atoms): 1,096 s on 16 vCPUs (Intel Xeon).", "PBEsol single points without a core hole and with each, in VASP, from a semilocal warm-up, 3 runs (144 atoms): 370 to 2,649 s each on 16 vCPUs (AMD EPYC).", "PBEsol single point without a core hole, in VASP, from a semilocal warm-up (144 atoms): 222 s on 16 vCPUs (AMD EPYC)."]}